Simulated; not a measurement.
{"series": "Selective deposition: each precursor on a layer of EtOH [ethanol] on a disordered RuO₂ layer on Ru(0001), with 3.8 OH per nm² (a model of ruthenium's native oxide)", "what_changes": "the precursor", "about": "These values are gathered from the members' own records, and the series may have further members that aren't given here. A pair of members is compared in the methods that have both. The methods disagree on it if two put it in opposite orders, each by more than any stated margin, and it's otherwise too close to tell if one is within that margin. Signs are counted likewise. A percentage is null where the mean size is within the margin. Agreement between methods doesn't show that they're right.", "quantities": [{"quantity": "the whole precursor's adsorption energy on the full layer, in eV", "methods_and_checks": ["Plane-wave PAW DFT on slabs in the DFT code. Learned potentials proposed the structures, r²SCAN+rVV10 converged them, and any other method is a single point on those. Energies have no zero-point terms. Each member has the fastest of its searched reactions, by transition-state theory at 250 °C and 10 Pa, so the sort can change along the series. A product can fall back until its by-product leaves, or until a further step uses it up, which is assumed to take a second. An H atom that splits off an arriving molecule on a metal is assumed not to return. The layer is one packing in a small periodic cell, on an ideal slab, and a missing molecule repeats in every cell. A real layer has a range of gaps, and boundaries and dirt, and can spread aside to make room. A co-reactant can also change it, as by hydrolysing a silane's remaining ligands. So these numbers don't say whether a real film grows. No barrier in a layer has been checked against a measurement. Forty cases on layers were searched again, from another seed and with twice the effort. In r²SCAN+rVV10, 76 bound states moved by 0.06 eV on average (5% of the binding), and three were lower by 0.2 to 0.9 eV. 126 reactions' tops moved by 0.15 eV (13% of their mean distance from the gas's level): 12 were lower by 0.2 to 1.3 eV, and 14 higher by 0.2 to 1.0. So the fastest rate at 250 °C moved over a hundredfold on 17 of 75 faces. Both searches share their potentials and their rules for sites, and can miss the same path. These are calculated steps on ideal slabs, and no forecast of whether or where a film grows, even where the methods agree. A rule that we built on such steps called 22 of 50 published cases of selective deposition rightly (44%), where always saying “no selectivity” gets 25."], "members": [{"member": "Hf(NMe₂)₄ [tetrakis(dimethylamido)hafnium]", "r²SCAN+rVV10": -1.06, "rev-vdW-DF2": -0.89, "optB88-vdW": -1.28}, {"member": "HfCl₄ [hafnium tetrachloride]", "r²SCAN+rVV10": -2.13, "rev-vdW-DF2": -1.39, "optB88-vdW": -1.7}, {"member": "MoCl₅ [molybdenum pentachloride]", "note": "It's held by a transfer of charge, with no bond, and so this depends on its coverage.", "r²SCAN+rVV10": -1.11, "rev-vdW-DF2": -0.76, "optB88-vdW": -1.02}, {"member": "Ru(EtCp)₂ [bis(ethylcyclopentadienyl)ruthenium]", "r²SCAN+rVV10": -0.96, "rev-vdW-DF2": -0.82, "optB88-vdW": -1.16}, {"member": "Ru(tmm)(CO)₃ [tricarbonyl(trimethylenemethane)ruthenium]", "r²SCAN+rVV10": -0.77, "rev-vdW-DF2": -0.64, "optB88-vdW": -0.92}], "agreement": {"margin": 0.1, "all methods": {"on_each_member's_sign": {"agree": 5, "disagree": 0}, "on_each_pair's_order": {"agree": 6, "disagree": 1, "too_close_to_tell": 3}}, "rev-vdW-DF2 against r²SCAN+rVV10": {"on_each_member's_sign": {"agree": 5, "disagree": 0}, "on_each_pair's_order": {"agree": 7, "disagree": 0, "too_close_to_tell": 3}, "mean_difference": 0.306, "mean_absolute_difference_as_percent_of_the_mean_size": 25.4, "mean_absolute_difference_in_changes_between_members_as_percent_of_their_mean_size": 49.8}, "optB88-vdW against r²SCAN+rVV10": {"on_each_member's_sign": {"agree": 5, "disagree": 0}, "on_each_pair's_order": {"agree": 6, "disagree": 1, "too_close_to_tell": 3}, "mean_difference": -0.01, "mean_absolute_difference_as_percent_of_the_mean_size": 18.1, "mean_absolute_difference_in_changes_between_members_as_percent_of_their_mean_size": 55.4}}}, {"quantity": "the energy of the fastest reaction's top on the full layer, from the reactants, in eV", "methods_and_checks": ["Plane-wave PAW DFT on slabs in the DFT code. Learned potentials proposed the structures, r²SCAN+rVV10 converged them, and any other method is a single point on those. Energies have no zero-point terms. Each member has the fastest of its searched reactions, by transition-state theory at 250 °C and 10 Pa, so the sort can change along the series. A product can fall back until its by-product leaves, or until a further step uses it up, which is assumed to take a second. An H atom that splits off an arriving molecule on a metal is assumed not to return. The layer is one packing in a small periodic cell, on an ideal slab, and a missing molecule repeats in every cell. A real layer has a range of gaps, and boundaries and dirt, and can spread aside to make room. A co-reactant can also change it, as by hydrolysing a silane's remaining ligands. So these numbers don't say whether a real film grows. No barrier in a layer has been checked against a measurement. Forty cases on layers were searched again, from another seed and with twice the effort. In r²SCAN+rVV10, 76 bound states moved by 0.06 eV on average (5% of the binding), and three were lower by 0.2 to 0.9 eV. 126 reactions' tops moved by 0.15 eV (13% of their mean distance from the gas's level): 12 were lower by 0.2 to 1.3 eV, and 14 higher by 0.2 to 1.0. So the fastest rate at 250 °C moved over a hundredfold on 17 of 75 faces. Both searches share their potentials and their rules for sites, and can miss the same path. These are calculated steps on ideal slabs, and no forecast of whether or where a film grows, even where the methods agree. A rule that we built on such steps called 22 of 50 published cases of selective deposition rightly (44%), where always saying “no selectivity” gets 25."], "members": [{"member": "Hf(NMe₂)₄ [tetrakis(dimethylamido)hafnium]", "note": "Hf(NMe₂)₄ → C₈H₂₃HfN₄* + H*, by C–H scission. Its product has a HfC₈H₂₃N₄ with no bond to the face or the layer. Whether that would stay wasn't calculated.", "r²SCAN+rVV10": -0.34, "rev-vdW-DF2": -0.15, "optB88-vdW": -0.49}, {"member": "HfCl₄ [hafnium tetrachloride]", "note": "[C₂H₅O]* + HfCl₄ → Cl* + [C₂H₅O]HfCl₃, where the inhibitor's group is in square brackets. Its top is a constrained structure, and no saddle. Somewhere on its path other bonds changed too, or an inhibitor was pushed up. Its products apart lie higher still.", "r²SCAN+rVV10": -0.59, "rev-vdW-DF2": -0.02, "optB88-vdW": -0.29}, {"member": "MoCl₅ [molybdenum pentachloride]", "note": "MoCl₅ → MoCl₄* + Cl*. Its top is a constrained structure, and no saddle.", "r²SCAN+rVV10": -1.58, "rev-vdW-DF2": -1.11, "optB88-vdW": -1.36}, {"member": "Ru(EtCp)₂ [bis(ethylcyclopentadienyl)ruthenium]", "note": "Ru(EtCp)₂ → C₁₄H₁₇Ru* + H*, by C–H scission. Somewhere on its path other bonds changed too, or an inhibitor was pushed up.", "r²SCAN+rVV10": 0.73, "rev-vdW-DF2": 1.33, "optB88-vdW": 1.03}, {"member": "Ru(tmm)(CO)₃ [tricarbonyl(trimethylenemethane)ruthenium]", "note": "Ru(tmm)(CO)₃ → Ru(tmm)(CO)₂* + CO. Its top is a constrained structure, and no saddle. Somewhere on its path other bonds changed too, or an inhibitor was pushed up. Its products apart lie higher still.", "r²SCAN+rVV10": 0.48, "rev-vdW-DF2": 0.88, "optB88-vdW": 0.49}], "agreement": {"margin": 0.1, "all methods": {"on_each_member's_sign": {"agree": 4, "disagree": 0, "too_close_to_tell": 1}, "on_each_pair's_order": {"agree": 9, "disagree": 1}}, "rev-vdW-DF2 against r²SCAN+rVV10": {"on_each_member's_sign": {"agree": 4, "disagree": 0, "too_close_to_tell": 1}, "on_each_pair's_order": {"agree": 9, "disagree": 1}, "mean_difference": 0.446, "mean_absolute_difference_as_percent_of_the_mean_size": 59.9, "mean_absolute_difference_in_changes_between_members_as_percent_of_their_mean_size": 17.4}, "optB88-vdW against r²SCAN+rVV10": {"on_each_member's_sign": {"agree": 5, "disagree": 0}, "on_each_pair's_order": {"agree": 9, "disagree": 1}, "mean_difference": 0.136, "mean_absolute_difference_as_percent_of_the_mean_size": 26.3, "mean_absolute_difference_in_changes_between_members_as_percent_of_their_mean_size": 20.9}}}, {"quantity": "the whole precursor's adsorption energy on the layer with one molecule missing, in eV", "methods_and_checks": ["Plane-wave PAW DFT on slabs in the DFT code. Learned potentials proposed the structures, r²SCAN+rVV10 converged them, and any other method is a single point on those. Energies have no zero-point terms. Each member has the fastest of its searched reactions, by transition-state theory at 250 °C and 10 Pa, so the sort can change along the series. A product can fall back until its by-product leaves, or until a further step uses it up, which is assumed to take a second. An H atom that splits off an arriving molecule on a metal is assumed not to return. The layer is one packing in a small periodic cell, on an ideal slab, and a missing molecule repeats in every cell. A real layer has a range of gaps, and boundaries and dirt, and can spread aside to make room. A co-reactant can also change it, as by hydrolysing a silane's remaining ligands. So these numbers don't say whether a real film grows. No barrier in a layer has been checked against a measurement. Forty cases on layers were searched again, from another seed and with twice the effort. In r²SCAN+rVV10, 76 bound states moved by 0.06 eV on average (5% of the binding), and three were lower by 0.2 to 0.9 eV. 126 reactions' tops moved by 0.15 eV (13% of their mean distance from the gas's level): 12 were lower by 0.2 to 1.3 eV, and 14 higher by 0.2 to 1.0. So the fastest rate at 250 °C moved over a hundredfold on 17 of 75 faces. Both searches share their potentials and their rules for sites, and can miss the same path. These are calculated steps on ideal slabs, and no forecast of whether or where a film grows, even where the methods agree. A rule that we built on such steps called 22 of 50 published cases of selective deposition rightly (44%), where always saying “no selectivity” gets 25."], "members": [{"member": "Hf(NMe₂)₄ [tetrakis(dimethylamido)hafnium]", "r²SCAN+rVV10": -1.1, "rev-vdW-DF2": -0.94, "optB88-vdW": -1.33}, {"member": "HfCl₄ [hafnium tetrachloride]", "r²SCAN+rVV10": -2.41, "rev-vdW-DF2": -1.83, "optB88-vdW": -2.1}, {"member": "MoCl₅ [molybdenum pentachloride]", "r²SCAN+rVV10": -1.29, "rev-vdW-DF2": -0.94, "optB88-vdW": -1.2}, {"member": "Ru(EtCp)₂ [bis(ethylcyclopentadienyl)ruthenium]", "r²SCAN+rVV10": -1.12, "rev-vdW-DF2": -0.97, "optB88-vdW": -1.34}, {"member": "Ru(tmm)(CO)₃ [tricarbonyl(trimethylenemethane)ruthenium]", "r²SCAN+rVV10": -1.21, "rev-vdW-DF2": -0.64, "optB88-vdW": -1.0}], "agreement": {"margin": 0.1, "all methods": {"on_each_member's_sign": {"agree": 5, "disagree": 0}, "on_each_pair's_order": {"agree": 4, "disagree": 3, "too_close_to_tell": 3}}, "rev-vdW-DF2 against r²SCAN+rVV10": {"on_each_member's_sign": {"agree": 5, "disagree": 0}, "on_each_pair's_order": {"agree": 4, "disagree": 1, "too_close_to_tell": 5}, "mean_difference": 0.362, "mean_absolute_difference_as_percent_of_the_mean_size": 25.4, "mean_absolute_difference_in_changes_between_members_as_percent_of_their_mean_size": 45.5}, "optB88-vdW against r²SCAN+rVV10": {"on_each_member's_sign": {"agree": 5, "disagree": 0}, "on_each_pair's_order": {"agree": 4, "disagree": 3, "too_close_to_tell": 3}, "mean_difference": 0.032, "mean_absolute_difference_as_percent_of_the_mean_size": 14.9, "mean_absolute_difference_in_changes_between_members_as_percent_of_their_mean_size": 54.1}}}, {"quantity": "the energy of the fastest reaction's top on the layer with one molecule missing, from the reactants, in eV", "methods_and_checks": ["Plane-wave PAW DFT on slabs in the DFT code. Learned potentials proposed the structures, r²SCAN+rVV10 converged them, and any other method is a single point on those. Energies have no zero-point terms. Each member has the fastest of its searched reactions, by transition-state theory at 250 °C and 10 Pa, so the sort can change along the series. A product can fall back until its by-product leaves, or until a further step uses it up, which is assumed to take a second. An H atom that splits off an arriving molecule on a metal is assumed not to return. The layer is one packing in a small periodic cell, on an ideal slab, and a missing molecule repeats in every cell. A real layer has a range of gaps, and boundaries and dirt, and can spread aside to make room. A co-reactant can also change it, as by hydrolysing a silane's remaining ligands. So these numbers don't say whether a real film grows. No barrier in a layer has been checked against a measurement. Forty cases on layers were searched again, from another seed and with twice the effort. In r²SCAN+rVV10, 76 bound states moved by 0.06 eV on average (5% of the binding), and three were lower by 0.2 to 0.9 eV. 126 reactions' tops moved by 0.15 eV (13% of their mean distance from the gas's level): 12 were lower by 0.2 to 1.3 eV, and 14 higher by 0.2 to 1.0. So the fastest rate at 250 °C moved over a hundredfold on 17 of 75 faces. Both searches share their potentials and their rules for sites, and can miss the same path. These are calculated steps on ideal slabs, and no forecast of whether or where a film grows, even where the methods agree. A rule that we built on such steps called 22 of 50 published cases of selective deposition rightly (44%), where always saying “no selectivity” gets 25."], "members": [{"member": "Hf(NMe₂)₄ [tetrakis(dimethylamido)hafnium]", "note": "O–H* + Hf(NMe₂)₄ → O–Hf(NMe₂)₃* + HNMe₂.", "r²SCAN+rVV10": -1.11, "rev-vdW-DF2": -0.45, "optB88-vdW": -0.93}, {"member": "HfCl₄ [hafnium tetrachloride]", "note": "HfCl₄ → HfCl₃* + Cl*. Its top is a constrained structure, and no saddle. Somewhere on its path other bonds changed too, or an inhibitor was pushed up.", "r²SCAN+rVV10": -2.06, "rev-vdW-DF2": -1.4, "optB88-vdW": -1.68}, {"member": "MoCl₅ [molybdenum pentachloride]", "note": "[C₂H₅O]* + MoCl₅ → Cl* + [C₂H₅O]MoCl₄, where the inhibitor's group is in square brackets.", "r²SCAN+rVV10": -0.6, "rev-vdW-DF2": -0.26, "optB88-vdW": -0.56}, {"member": "Ru(EtCp)₂ [bis(ethylcyclopentadienyl)ruthenium]", "note": "Ru(EtCp)₂ → C₁₄H₁₇Ru* + H*, by C–H scission. Its top is a constrained structure, and no saddle. Somewhere on its path other bonds changed too, or an inhibitor was pushed up.", "r²SCAN+rVV10": 0.64, "rev-vdW-DF2": 0.81, "optB88-vdW": 0.49}, {"member": "Ru(tmm)(CO)₃ [tricarbonyl(trimethylenemethane)ruthenium]", "note": "Ru(tmm)(CO)₃ → Ru(tmm)(CO)₂* + CO. Its top is a constrained structure, and no saddle. Its products apart lie higher still.", "r²SCAN+rVV10": -0.24, "rev-vdW-DF2": 0.29, "optB88-vdW": -0.12}], "agreement": {"margin": 0.1, "all methods": {"on_each_member's_sign": {"agree": 4, "disagree": 1}, "on_each_pair's_order": {"agree": 10, "disagree": 0}}, "rev-vdW-DF2 against r²SCAN+rVV10": {"on_each_member's_sign": {"agree": 4, "disagree": 1}, "on_each_pair's_order": {"agree": 10, "disagree": 0}, "mean_difference": 0.472, "mean_absolute_difference_as_percent_of_the_mean_size": 50.8, "mean_absolute_difference_in_changes_between_members_as_percent_of_their_mean_size": 20.7}, "optB88-vdW against r²SCAN+rVV10": {"on_each_member's_sign": {"agree": 5, "disagree": 0}, "on_each_pair's_order": {"agree": 10, "disagree": 0}, "mean_difference": 0.114, "mean_absolute_difference_as_percent_of_the_mean_size": 18.7, "mean_absolute_difference_in_changes_between_members_as_percent_of_their_mean_size": 19.1}}}]}